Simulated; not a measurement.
{"formula": "MgF2", "space_group": "P4_2/mnm", "property": "the elastic constants, and the bulk, shear and Young's moduli", "method": {"name": "small strains, starting from the crystal as relaxed in BLYP", "program": "our DFT code", "run_in": "BLYP", "as_run": ["Our DFT code strained the relaxed crystal, in BLYP."], "in_general": "The cell is strained slightly along each independent direction, its atoms are relaxed, and the elastic constants are read from the stresses, in the ground state's own method and magnetic order. The moduli are Hill's means for a dense polycrystal at 0 K. They say how a perfect crystal gives at first, and nothing of when it yields or breaks. Our DFT code, VASP or ABINIT gives the forces and stresses, and our own scripts fit the constants to them. Outside our DFT code they also relax the atoms, and they correct VASP's stress for its cutoff."}, "notes": ["Our DFT code strained the relaxed crystal, in BLYP."], "structure": {"cell": {"a": 4.719, "c": 3.1}, "sites": [["Mg", "2a", 0, 0, 0], ["F", "4f", 0.3036, 0.3036, 0]], "relaxed_in": "BLYP", "starting_structure": "a measured one from the Crystallography Open Database"}, "values": {"bulk_modulus_in_GPa": 89, "shear_modulus_in_GPa": 50, "Young's_modulus_in_GPa": 125}, "notes_on_the_results": {"notes": ["Elastic constants in GPa (atoms relaxed under strains of about 1%, x along a and y in the plane of a and b): C₁₁ = 125, C₁₂ = 75.8, C₁₃ = 55.6, C₃₃ = 185, C₄₄ = 50.2, C₆₆ = 83.8.", "A polycrystal, by Hill's mean: bulk modulus 89.4 GPa, shear modulus 49.5 GPa, Young's modulus 125 GPa, Poisson's ratio 0.27."]}, "run_times": {"this_calculation": ["Our DFT code, BLYP relaxation in a fixed cell for the elastic constants, 4 runs (6 atoms, 250 k-points, 3 steps): 5 to 7 s each on 4 vCPUs (Intel Xeon), summing to 24 s."]}}